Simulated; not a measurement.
{"formula": "Cr", "space_group": "Im-3m", "property": "relaxed structure and ground state", "method": {"name": "PBE", "program": "dft", "in_general": "The crystal is relaxed with density functional theory in a plane-wave PAW code, using PBE, a GGA functional, with spin. DFT starts from a learned potential's guess (PET-MAD or PET-OMat) where that lies near the starting structure, and from the starting structure too where the guess goes far. A few collinear magnetic orders are tried wherever a moment survives, and the relaxation keeps the starting symmetry unless such an order lowers it. All this is at 0 K, for perfectly ordered crystals, without zero-point energy, spin–orbit coupling, a Hubbard U or long-range dispersion forces."}, "structure": {"cell": {"a": 2.866}, "sites": [["Cr", "2a", 0, 0, 0]], "relaxed_in": "PBE", "starting_structure": "a measured one from the Crystallography Open Database", "before_relaxation": {"space_group": "Im-3m", "cell": {"a": 2.884}, "sites": [["Cr", "2a", 0, 0, 0]]}}, "values": {"volume_Å3_per_atom": 11.77, "density_g_per_cm3": 7.34, "formation_energy_eV_per_atom": 0.0, "band_gap_eV": 0.0, "magnetic_order": "antiferromagnetic", "net_spin_moment_μB_per_formula_unit": 0.0, "largest_atomic_spin_moment_μB": 1.02}, "measured": ["Measured at an unlisted temperature: a = 2.884 Å (National Bureau of Standards (U.S.), Circular 539, 5, 1955; COD 5000220). The relaxed volume is 1.9% smaller."], "notes_on_the_results": {"notes": ["Relaxed Cr: space group Im-3m, 1 atom in the primitive cell, 11.77 Å³ per atom, 7.34 g/cm³", "Neighbours: Cr has 14 Cr (8 at 2.48 and 6 at 2.87 Å).", "Formation energy: 0.000 eV per atom, from antiferromagnetic bcc Cr (space group Im-3m).", "Magnetism: antiferromagnetic, with no net moment. Spins are opposed in all of the Cr–Cr pairs at 2.48 Å and in none at 2.87 Å. The spins form alternating (100) layers, 1.4 Å apart. The moments within atomic spheres, whose radii are about 0.4 of each atom's shortest bond and so grow with it, are Cr ±1.02 μB.", "This is the lowest state found from ten collinear starts. On the structure relaxed from parallel spins, rougher runs with fewer k-points give the states these energies in meV per Cr, by the share of Cr–Cr pairs that are opposed: this order (all at 2.47 Å), −12.3; no moments, 0. With each relaxed and with the full k-points, this state lies 12.6 meV per Cr below the state without moments.", "Band gap (PBE): none, so it is a metal. The density of states at the Fermi level, averaged over about 0.1 eV, is 0.31 per eV per atom."]}, "run_times": {"this_calculation": ["PBE single point, 14 runs: from 1 s (1 atom, 9×9×9 k-mesh, spin-polarised) to 9 s (4 atoms, 2,000 k-points, spin-polarised, light settings) on 4 vCPUs, summing to 40 s.", "PBE relaxation, 8 runs: from 2 s (1 atom, 20×20×20 k-mesh, 4 steps) to 9 s (2 atoms, 3,456 k-points, spin-polarised, 6 steps) on 4 vCPUs, summing to 44 s.", "PBE single point with band energies (2 atoms, 10,976 k-points, bands at 288 k-points, spin-polarised): 5 s on 4 vCPUs (AMD EPYC).", "Together these used 5.9 vCPU-minutes."]}}